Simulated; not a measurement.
{"formula": "MoCr3B4", "space_group": "Imm2", "property": "relaxed structure and formation energy", "method": {"name": "r²SCAN", "program": "dft", "known_error": "On magnetic metals in our tests, it missed measured formation enthalpies by 0.08 eV per atom and volumes by 2% on average. Its competing phases and elements may have used any of our builds. Put on one zero, their energies agreed within 0.13 meV per atom in nine of ten, but about one magnetic run in fifty ended in another state."}, "notes": ["A learned potential took the relaxation's first steps, and DFT finished it. No distortion of lower symmetry was looked for, except any that an order of spins or orbitals brings, so the crystal may be unstable against one.", "The hull is built from a list of measured and predicted phases of these elements, in the same method. Most of those were relaxed by a learned potential and then loosely by DFT, which in a few left the potential's cell as it was.", "In our tests the cohesive energies of 22 transition metals missed by 0.4 eV per atom on average, and a compound carries its elements' errors in proportion.", "The states at the Fermi level are averaged over about 0.1 eV.", "A label such as Cr1 counts that element's sites, in the structure's order.", "The formation energy is relative to bcc Mo, antiferromagnetic bcc Cr and α-rhombohedral B.", "Our list of phases has no other structure of this formula, so none was compared.", "r²SCAN puts the magnetic metals Cr, Fe and Co too low in energy beside many of their compounds, so one that has been made can seem unstable, most of all where that element is among its competing phases. In our tests, the formation energies of CoSb, Co₂P, Zr₂Co, HfCo₂, FeGe, FeSi and Cr₃Si lay about 0.1 to 0.2 eV per atom above measured ones, but those of Pt's alloys with Cr or Fe (CrPt₃, FePt, FePt₃ and Fe₃Pt) lay about as far below.", "r²SCAN can give a metal moments that are too large, or that the real one lacks, and can choose the wrong order."], "values": {"formation_energy_eV_per_atom": -0.427, "energy_above_hull_meV_per_atom": 22, "cohesive_energy_eV_per_atom": 5.53, "band_gap_eV": 0.0, "states_at_fermi_level_per_eV_per_atom": 0.36, "unenhanced_sommerfeld_coefficient_mJ_per_K2_per_mol_of_atoms": 0.85, "density_g_per_cm3": 6.9, "volume_Å3_per_atom": 8.88, "magnetic_order": "antiferromagnetic", "kind_of_order_is_decided_in_this_method": true, "net_moment_μB_per_formula_unit": 0.0, "dimensions_of_bonding": 3, "is_polar": true, "nearest_neighbours_Å": {"B–B": 1.8, "Cr–B": 2.18, "Mo–B": 2.25}, "neighbours": {"Mo": "7 B (4 at 2.25, 2 at 2.34 and 1 at 2.35 Å), 6 Cr (4 at 2.71 and 2 at 2.80 Å) and 4 Mo (2 at 2.97 and 2 at 2.99 Å)", "Cr1": "7 B (4 at 2.20, 2 at 2.22 and 1 at 2.49 Å), 6 Cr (2 at 2.69, 2 at 2.97 and 2 at 2.99 Å) and 4 Mo at 2.71 Å", "Cr2": "7 B (2 at 2.18, 4 at 2.19 and 1 at 2.25 Å) and 10 Cr (6 at 2.69, 2 at 2.97 and 2 at 2.99 Å)", "Cr3": "7 B (4 at 2.18, 2 at 2.19 and 1 at 2.27 Å), 8 Cr (4 at 2.69, 2 at 2.97 and 2 at 2.99 Å) and 2 Mo at 2.80 Å", "B1": "2 B at 1.80 Å (111° apart), 3 Cr (2 at 2.19 and 1 at 2.49 Å) and 4 Mo at 2.25 Å", "B2": "2 B at 1.80 Å (112° apart), 6 Cr (2 at 2.18 and 4 at 2.20 Å) and 1 Mo at 2.35 Å", "B3": "2 B at 1.80 Å (111° apart), 5 Cr (4 at 2.18 and 1 at 2.25 Å) and 2 Mo at 2.34 Å", "B4": "2 B at 1.80 Å (112° apart) and 7 Cr (4 at 2.19, 2 at 2.22 and 1 at 2.27 Å)"}, "lowest_mixture_of_other_formulas": [{"formula": "CrB", "space_group": "I4_1/amd", "share_of_atoms": 0.75, "formation_energy_eV_per_atom": -0.424, "structure_is_from": "the Materials Project"}, {"formula": "MoB", "space_group": "I4_1/amd", "share_of_atoms": 0.25, "formation_energy_eV_per_atom": -0.525, "structure_is_from": "the Materials Project"}], "energy_above_that_mixture_meV_per_atom": 22}, "structure": {"cell": {"a": 2.973, "b": 2.986, "c": 16.004}, "sites": [["Mo", "2a", 0, 0, 0], ["Cr", "2a", 0, 0, 0.3934], ["Cr", "2b", 0, 0.5, 0.2533], ["Cr", "2b", 0, 0.5, 0.6485], ["B", "2a", 0, 0, 0.5488], ["B", "2a", 0, 0, 0.8529], ["B", "2b", 0, 0.5, 0.1126], ["B", "2b", 0, 0.5, 0.7903]], "relaxed_in": "r²SCAN", "before_relaxation": {"source": "a calculated one from the Open Quantum Materials Database", "space_group": "Imm2", "cell": {"a": 2.968, "b": 2.981, "c": 16.075}, "sites": [["Mo", "2a", 0, 0, 0], ["Cr", "2a", 0, 0, 0.392], ["Cr", "2b", 0, 0.5, 0.2521], ["Cr", "2b", 0, 0.5, 0.6493], ["B", "2a", 0, 0, 0.5494], ["B", "2a", 0, 0, 0.852], ["B", "2b", 0, 0.5, 0.1124], ["B", "2b", 0, 0.5, 0.7898]]}}, "notes_on_the_results": {"notes": ["The relaxed crystal is itself among the listed phases, one from OQMD."]}, "run_times": {"relaxation_and_ground_state": ["The learned potential PET-OMat, first guess at the structure, which DFT may not use (8 atoms): 9 s on 4 vCPUs (AMD EPYC).", "r²SCAN single point, 13 runs (8 atoms): from 11 s (800 k-points, light settings) to 32 s (640 k-points, spin-polarised, light settings) on 4 vCPUs (AMD EPYC), summing to 4.8 min.", "r²SCAN single point, 17 runs (16 atoms, spin-polarised): from 20 s (360 k-points, light settings) to 69 s (672 k-points) on 16 vCPUs (AMD EPYC), summing to 9.4 min.", "r²SCAN relaxation, 8 runs: from 9 s (8 atoms, 560 k-points, 6 steps) to 82 s (16 atoms, 270 k-points, spin-polarised, 5 steps) on 16 vCPUs (AMD EPYC), summing to 4.9 min.", "r²SCAN single point, 2 runs (8 atoms, spin-polarised, light settings): 3.7 min (640 k-points) and 6.5 min (800 k-points) on 4 vCPUs (AMD EPYC).", "r²SCAN single point with band energies (16 atoms, 672 k-points, bands at 481 k-points, spin-polarised): 72 s on 16 vCPUs (AMD EPYC).", "Together these used 5.1 vCPU-hours."]}}